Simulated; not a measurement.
{"formula": "HfRuIrIn", "space_group": "F-43m", "property": "phonon-limited electrical resistivity", "method": {"name": "Harmonic phonons and their coupling to the electrons by linear response in r²SCAN, without spin–orbit coupling, and then the Boltzmann equation, whose result our own script scales to the converged plasma energy", "program": "dft", "known_error": "In our tests it gave 0.35 to 1.6 times the measured resistivities of 37 compounds, and typically 0.85 times."}, "notes": ["The mesh of phonons stands for a supercell 14 Å wide. The electrons' smearing of 0.4 eV, with which the phonons were calculated, can hide a weak charge-density wave. For the sums over the Fermi surface, the phonons and their coupling were interpolated onto a much denser mesh.", "The wire is a square one along an edge of the cubic cell, whose walls scatter every electron diffusely. Wires in other directions may differ: in our two tests on cubic metals, they gave up to 7% more in NiAl, and about twice as much in ReO₃.", "Spin–orbit coupling is left out, which may matter with Ir.", "In our tests on 20 superconductors, λ in r²SCAN was typically 1.5 times the value inferred from experiment."], "caution": "Some of these results are doubtful; see the notes after them.", "structure": {"cell": {"a": 6.433}, "sites": [["Hf", "4a", 0, 0, 0], ["Ru", "4c", 0.25, 0.25, 0.25], ["Ir", "4d", 0.75, 0.75, 0.75], ["In", "4b", 0.5, 0.5, 0.5]], "relaxed_in": "r²SCAN", "starting_structure": "a calculated one from the Open Quantum Materials Database"}, "values": {"resistivity_300K_microohm_cm": 14, "resistivity_rise_300K_percent_per_K": 0.36, "resistivity_77K_microohm_cm": 2.2, "resistivity_of_8nm_wire_along_best_of_three_axes_300K_microohm_cm": 110, "current_weighted_mean_free_path_300K_nm": 91, "drude_lifetime_300K_fs": 140, "electronic_thermal_conductivity_by_wiedemann_franz_300K_W_per_m_K": 52, "plasma_energy_eV": 1.6, "root_mean_square_fermi_speed_1e6_m_per_s": 0.39, "states_of_both_spins_at_fermi_level_per_eV_per_atom": 0.1, "electron_phonon_coupling_lambda": 0.03, "transport_electron_phonon_coupling": 0.04, "phonon_energy_below_which_half_of_the_transport_coupling_lies_meV": 18, "phonon_energy_below_which_half_of_the_resistivity_at_77K_lies_meV": 15}, "ground_state": {"method": "r²SCAN", "program": "dft", "energy_above_hull_meV_per_atom": 0, "magnetic_order": "none"}, "notes_on_the_results": {"notes": ["The ground state is a semimetal, whose bands overlap by under 0.5 eV, so the values depend strongly on where the functional puts the bands' edges. Two such crystals that we compared with measurements got only about a third of their measured resistivities.", "In μΩ cm, the resistivity is 1207 times the transport coupling, λ_tr, over the square of the plasma energy in eV, times 0.96 for how fully 300 K excites the phonons, and times 0.83 for the rest: the current favours the states that scatter least, and the bands change within kT of the Fermi level. The rise with temperature and the value at 77 K are by Ziman's formula, which at 77 K lay 10 to 80% above the full Boltzmann equation in our tests.", "The mean free path isn't scaled to the converged plasma energy, and its convergence with the mesh for the Fermi surface wasn't checked. With an eighth of the points on the mesh for the Fermi surface, the resistivity comes out within 1%, and the wire's differs by 1%. The density of states on the mesh for the Fermi surface is 5% above the converged one, so λ is probably about as much too high. The figure that is given for the states at the Fermi level is the converged one, and not the mesh's. The phonons' own mesh wasn't refined. The phonons were calculated directly at none of the wavevectors that would double the primitive cell, so an instability there could be missed."]}, "run_times": {"this_property": ["r²SCAN single point (4 atoms, 5×5×5 k-mesh): 6 s on 4 vCPUs (Intel Xeon).", "r²SCAN relaxation, 2 runs (4 atoms): 10 s (8×8×8 k-mesh, 3 steps) and 26 s (15×15×15 k-mesh, 2 steps) on 4 vCPUs (Intel Xeon).", "r²SCAN DFPT electron–phonon coupling with its ground state, Boltzmann resistivity and Eliashberg equations (4 atoms, 9×9×9 k-mesh, 3×3×3 q-mesh, 22×22×22 fine k- and q-mesh): 10 min on 16 vCPUs (Intel Xeon).", "Together these used 2.8 vCPU-hours."]}}